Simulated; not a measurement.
{"series": "Core levels after a step on bare Pt(111): a precursor of Si dissociates at its bond to H", "what_changes": "the rest of the precursor", "about": "These values are gathered from the members' own records, and the series may have further members that aren't given here. A pair of members is compared in the methods that have both. The methods disagree on it if two put it in opposite orders, each by more than any stated margin, and it's otherwise too close to tell if one is within that margin. Signs are counted likewise. A percentage is null where the mean size is within the margin. Agreement between methods doesn't show that they're right.", "quantities": [{"quantity": "Si 2p3/2 binding energy from the Fermi level, in eV", "methods_and_checks": ["Plane-wave PAW DFT in VASP 6.6.1, as the difference of total energies with and without a core hole, corrected on a surface for the hole's periodic images. Each functional takes the same structure, which r²SCAN+rVV10 in our DFT code relaxed, mostly from a learned potential's proposal. Each element's binding energies are tied to one measured line, so the functionals' agreement on their size shows little, and it's their changes between members that test them. The runs have a frozen core, and on our test molecules r²SCAN's 2p shifts of Al, Si, P and S were on average 6 to 7% larger than all-electron PySCF's, by up to 0.6 eV, and some metals' were off by as large a share or more. A small shift whose initial- and final-state parts nearly cancel can be off by a larger one. A member with unlike atoms of an element gives the sort that its note names. Unless the quantity names an element, that atom can be of another element from one member to the next, as the one that binds comes first. Outside metals each face has its own zero, its vacuum level, so a change of binding energy between faces includes that of their potentials, and spectra wouldn't show it as it stands. Members can differ in their site and coverage, and their own records have the known errors."], "members": [{"member": "SiHMe₃", "note": "2p3/2 of Si in C3H9Si, bonded to 3 C, and to Pt of the surface; its own record has a doubt; its sort is unchecked against measurements", "r²SCAN": 98.99, "RPBE": 99.06, "PBEsol": 99.05}, {"member": "SiH₄", "note": "2p3/2 of Si in SiH3, bonded to 3 H, and to Pt of the surface; its own record has a doubt; its sort is unchecked against measurements", "r²SCAN": 98.99, "RPBE": 99.08, "PBEsol": 99.03}], "agreement": {"margin": 0.1, "all methods": {"on_each_member's_sign": {"agree": 2, "disagree": 0}, "on_each_pair's_order": {"agree": 0, "disagree": 0, "too_close_to_tell": 1}}, "RPBE against r²SCAN": {"on_each_member's_sign": {"agree": 2, "disagree": 0}, "on_each_pair's_order": {"agree": 0, "disagree": 0, "too_close_to_tell": 1}, "mean_difference": 0.08, "mean_absolute_difference_as_percent_of_the_mean_size": 0.1, "mean_absolute_difference_in_changes_between_members_as_percent_of_their_mean_size": null}, "PBEsol against r²SCAN": {"on_each_member's_sign": {"agree": 2, "disagree": 0}, "on_each_pair's_order": {"agree": 0, "disagree": 0, "too_close_to_tell": 1}, "mean_difference": 0.05, "mean_absolute_difference_as_percent_of_the_mean_size": 0.1, "mean_absolute_difference_in_changes_between_members_as_percent_of_their_mean_size": null}}}, {"quantity": "shift from the substrate's own line, of a surface atom that the species has changed, in eV", "methods_and_checks": ["Plane-wave PAW DFT in VASP 6.6.1, as the difference of total energies with and without a core hole, corrected on a surface for the hole's periodic images. Each functional takes the same structure, which r²SCAN+rVV10 in our DFT code relaxed, mostly from a learned potential's proposal. Each element's binding energies are tied to one measured line, so the functionals' agreement on their size shows little, and it's their changes between members that test them. The runs have a frozen core, and on our test molecules r²SCAN's 2p shifts of Al, Si, P and S were on average 6 to 7% larger than all-electron PySCF's, by up to 0.6 eV, and some metals' were off by as large a share or more. A small shift whose initial- and final-state parts nearly cancel can be off by a larger one. A member with unlike atoms of an element gives the sort that its note names. Unless the quantity names an element, that atom can be of another element from one member to the next, as the one that binds comes first. Outside metals each face has its own zero, its vacuum level, so a change of binding energy between faces includes that of their potentials, and spectra wouldn't show it as it stands. Members can differ in their site and coverage, and their own records have the known errors."], "members": [{"member": "SiHMe₃", "note": "4f7/2 of surface Pt bonded to 9 Pt, and to Si of the species; its own record has a doubt; its sort is unchecked against measurements", "r²SCAN": 0.33, "RPBE": 0.26, "PBEsol": 0.21}, {"member": "SiH₄", "note": "4f7/2 of surface Pt bonded to 9 Pt, and to Si of the species; its own record has a doubt; its sort is unchecked against measurements", "r²SCAN": 0.43, "RPBE": 0.35, "PBEsol": 0.3}], "agreement": {"margin": 0.1, "all methods": {"on_each_member's_sign": {"agree": 2, "disagree": 0}, "on_each_pair's_order": {"agree": 0, "disagree": 0, "too_close_to_tell": 1}}, "RPBE against r²SCAN": {"on_each_member's_sign": {"agree": 2, "disagree": 0}, "on_each_pair's_order": {"agree": 0, "disagree": 0, "too_close_to_tell": 1}, "mean_difference": -0.075, "mean_absolute_difference_as_percent_of_the_mean_size": 19.7, "mean_absolute_difference_in_changes_between_members_as_percent_of_their_mean_size": null}, "PBEsol against r²SCAN": {"on_each_member's_sign": {"agree": 2, "disagree": 0}, "on_each_pair's_order": {"agree": 0, "disagree": 0, "too_close_to_tell": 1}, "mean_difference": -0.125, "mean_absolute_difference_as_percent_of_the_mean_size": 32.9, "mean_absolute_difference_in_changes_between_members_as_percent_of_their_mean_size": null}}}]}